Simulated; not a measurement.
{"formula": "TaCoRuSn", "space_group": "F-43m", "property": "Mössbauer parameters", "of": {"nucleus": "99Ru"}, "method": {"name": "r²SCAN", "program": "dft", "known_error": "In our tests its isomer shifts missed 11 measured ones by 0.06 mm/s on average, of a range of 1.9."}, "notes": ["The parameters are for atoms at rest. Velocities are for the γ ray of 89.4 keV.", "The hyperfine field rests on the calculated magnetic order, leaves out its orbital and dipolar parts, which can be as large, and isn't given as a value. In our tests on two oxides, with parallel spins, it was 0.9 and 2.9 times the measured one.", "The isomer shift is against Ru metal, from the density at the nucleus by a straight line that is fitted to the measured shifts of 11 sites. Four of those are complex ions, which we calculated in salts of our own choice.", "The values leave out spin–orbit coupling.", "The remaining notes are on the crystal's structure and ground state.", "r²SCAN puts the magnetic metals Cr, Fe and Co too low in energy beside many of their compounds, so one that has been made can seem unstable, most of all where that element is among its competing phases.", "In an intermetallic compound, boride, carbide or silicide of a transition metal, the gap in r²SCAN can be too wide as well as too narrow.", "r²SCAN can choose the wrong magnetic order, or give one to a crystal that really has none."], "structure": {"cell": {"a": 6.274}, "sites": [["Ta", "4a", 0, 0, 0], ["Co", "4c", 0.25, 0.25, 0.25], ["Ru", "4d", 0.75, 0.75, 0.75], ["Sn", "4b", 0.5, 0.5, 0.5]], "relaxed_in": "r²SCAN", "starting_structure": "a calculated one from the Open Quantum Materials Database"}, "values": {"sites": {"Ru": {"isomer_shift_mm_per_s": -0.28, "quadrupole_coupling_mm_per_s": 0, "contact_hyperfine_field_T": null}}}, "ground_state": {"method": "r²SCAN", "program": "dft", "energy_above_hull_meV_per_atom": 22, "magnetic_order": "ferromagnetic"}, "notes_on_the_results": {"notes": ["At Ru the calculation gives a contact hyperfine field of +26.2 T, counted as positive along the crystal's net spin moment.", "By Löwdin's projections, Ru's d orbitals hold 7.54 electrons. These counts move charge from anions to cations, so they compare only between sites with like neighbours, and to about 0.03 electron."]}, "run_times": {"this_property": ["r²SCAN single point with electric field gradients (4 atoms, 9×9×9 k-mesh, spin-polarised): 16 s on 4 vCPUs (AMD EPYC).", "r²SCAN single point (4 atoms, 9×9×9 k-mesh, spin-polarised): 16 s on 4 vCPUs (AMD EPYC).", "Together these used 2.1 vCPU-minutes."]}}